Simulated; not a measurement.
{"subject": "Diffusion of Ti along the Σ3 (111)[1-10] symmetric tilt boundary of Mo (bcc)", "series": ["Solutes and the host's own atoms diffusing along the Σ3 (111)[1-10] symmetric tilt boundary of Mo (bcc), in which the moving element changes", "Diffusion of Ti along grain boundaries of Mo (bcc), in which the boundary changes", "Diffusion of Ti along the Σ3 (111)[1-10] symmetric tilt boundary of metals, in which the host changes"], "method": "Plane-wave PAW r²SCAN, at a cutoff of 450 eV, with no spin–orbit coupling, zero-point energy, tunnelling or entropy. The periodic cell has 120 sites and one defect, 8.9 Å from its images. Its size is fixed, as are the atoms at its second boundary, 13.9 Å away. The perfect crystal's cell has 128 sites, and meshes that are about as dense. A learned potential proposed the defect's forms and the hops between them, some of several atoms at once, within about 4.5 Å of the boundary. An optimiser of ours then relaxed on r²SCAN's forces the forms that might be lowest, and the forms and saddles of the lowest routes, aiming at 0.03 eV/Å, on 6 k-points and with a Gaussian smearing of 0.25 eV. Those runs had no spin. It passed by those of the host's hops that the potential, corrected by the case's DFT results, put about 0.3 eV or more under their route's top. Hops in which atoms pass from site to site in a ring round the cell were left out. Each relaxed hop was traced from end to end, in steps that move no atom by more than about 1 Å, so a short one may have no points but its ends and its top. No frequencies were calculated. Each energy is a single point on 30 k-points, with a search for lower electronic states, extrapolated from a smearing of 0.15 eV. There the program solves a few k-points and interpolates to the rest, and the search's trials take a coarser mesh. The other methods are such single points on r²SCAN's deciding structures, on 30 k-points, scaled to their own volume of Mo: PBEsol (330 eV, lengths × 0.9932) and RPBE (330 eV, lengths × 1.008). Lengths, charges and moments are r²SCAN's. A route is a chain of hops that carries Ti on without end, at least partly along the named direction, and its migration barrier is its highest point over that defect's lowest form. A guest and its vacancy or extra atom travel together, within about half the cell's width, so routes on which they part are left out. Each activation energy counts from the lowest state in its own cell, so where the boundary binds the mover it can have a higher one than the crystal and still carry more. An activation energy adds the cost of forming that defect from the lowest state of Ti in the same cell, with the host's atoms taken from or given to the perfect crystal.", "known_errors": "In random cases without a gap, a second search, twice as hard and on another potential, changed the easiest direction's value by 0.03 eV on average (2% of the mean value), and by over 0.1 eV in 4 of 32, and the other direction's by 0.02 eV on average (1% of the mean value), and by over 0.1 eV in 3 of 32. In tests, mostly of metals' grain boundaries, a new search in a cell of about twice the area changed the easiest direction's value by 0.15 eV on average (8% of the mean value), and by over 0.1 eV in 7 of 12, and the other direction's by 0.13 eV on average (6% of the mean value), and by over 0.1 eV in 3 of 11. One ordered boundary or interface at 0 K isn't a real one, which is more disordered and has many routes.", "lab_check": "This sort missed its lab check, of activation energies in metals. Differences between guests in one metal were off by 0.41 eV, or 148% of their measured size. Differences between metals' self-diffusion were off by 0.50 eV, or 54% of their measured size. Most guests' measurements are of the triple product, which includes segregation, and were compared with the route's top over the guest in the perfect crystal. The median of three of our higher-energy boundaries stood for a polycrystal. Each was taken in its easiest direction, though a real polycrystal needs the harder ones too.", "clean_boundary": {"method": "r²SCAN", "crystal": "bcc", "sigma": 3, "disorientation_deg": 60.0, "energy_J_m2": 2.026, "excess_volume_A": 0.26, "work_of_separation_J_m2": 4.41, "roomiest_hole_radius_A": 2.1, "roomiest_hole_radius_in_the_bulk_A": 1.76, "repeat_in_coincidence_cells": 1, "found_by": "A search of 2,861 trials on interatomic potentials, ranked by the learned PET-MAD, varied the grains' slide, the boundary's number of atoms and its repeat, at the crystal's composition. r²SCAN relaxed the lowest candidates, and this is the lowest of those that ended soundly, or the simplest that ties with it. Another form lies within 3% of its energy."}, "in_the_perfect_crystal": [{"defect": "Ti on a site", "searched": {"PET-MAD": {"starts": 5, "forms": 1}, "r²SCAN": {"forms": 1}}, "forms": [{"form": "A", "Ti": {"neighbours_A": {"Mo": [2.74, 2.74, 2.74, 2.74, 2.74, 2.74, 2.74, 2.74, 3.14, 3.14, 3.14, 3.14, 3.14, 3.14]}, "next_atom_beyond_those_A": 4.46, "Voronoi_volume_A3": 15.8, "from_the_nearest_Mo_site_A": 0.0, "Bader_charge_e": 1.2}, "over_the_lowest_form_eV": {"r²SCAN": 0.0}}], "lowest_form_over_the_lowest_state_of_Ti_here_eV": {"r²SCAN": 0.0, "PBEsol": 0.0, "RPBE": 0.0}}, {"defect": "Ti in place of Mo, with one Mo vacancy", "searched": {"PET-MAD": {"starts": 25, "forms": 8, "paths": 19}, "r²SCAN": {"forms": 7, "paths": 3}}, "forms": [{"form": "A", "Ti": {"neighbours_A": {"Mo": [2.74, 2.74, 2.74, 2.74, 2.74, 2.74, 2.75, 2.75, 3.14, 3.14, 3.14, 3.14, 3.15, 3.15]}, "next_atom_beyond_those_A": 4.46, "Voronoi_volume_A3": 15.8, "from_the_nearest_Mo_site_A": 0.0, "Bader_charge_e": 1.21}, "emptiest_Mo_site_before_it_was_emptied": {"neighbours_A": {"Mo": [2.73, 2.73, 2.73, 2.73, 2.73, 2.73, 2.73, 2.73, 3.15, 3.15, 3.15, 3.15, 3.15, 3.15]}, "next_atom_beyond_those_A": 4.46, "Voronoi_volume_A3": 15.6}, "nearest_atom_to_that_site_now_A": 2.71, "Ti_to_that_A": 6.86, "over_the_lowest_form_eV": {"r²SCAN": 0.0}}, {"form": "B", "Ti": {"neighbours_A": {"Mo": [2.74, 2.74, 2.74, 2.74, 2.74, 2.74, 2.74, 2.74, 3.14, 3.14, 3.14, 3.14, 3.17, 3.17]}, "next_atom_beyond_those_A": 4.46, "Voronoi_volume_A3": 15.8, "from_the_nearest_Mo_site_A": 0.0, "Bader_charge_e": 1.19}, "emptiest_Mo_site_before_it_was_emptied": {"neighbours_A": {"Mo": [2.73, 2.73, 2.73, 2.73, 2.73, 2.73, 2.73, 2.73, 3.15, 3.15, 3.15, 3.15, 3.15, 3.15]}, "next_atom_beyond_those_A": 4.46, "Voronoi_volume_A3": 15.6}, "nearest_atom_to_that_site_now_A": 2.71, "Ti_to_that_A": 6.3, "over_the_lowest_form_eV": {"r²SCAN": 0.02}}, {"form": "C", "Ti": {"neighbours_A": {"Mo": [2.74, 2.74, 2.74, 2.74, 2.74, 2.74, 2.75, 2.75, 3.13, 3.13, 3.13, 3.13, 3.15, 3.15]}, "next_atom_beyond_those_A": 4.45, "Voronoi_volume_A3": 15.8, "from_the_nearest_Mo_site_A": 0.01, "Bader_charge_e": 1.21}, "emptiest_Mo_site_before_it_was_emptied": {"neighbours_A": {"Mo": [2.73, 2.73, 2.73, 2.73, 2.73, 2.73, 2.73, 2.73, 3.15, 3.15, 3.15, 3.15, 3.15, 3.15]}, "next_atom_beyond_those_A": 4.46, "Voronoi_volume_A3": 15.6}, "nearest_atom_to_that_site_now_A": 2.7, "Ti_to_that_A": 4.45, "over_the_lowest_form_eV": {"r²SCAN": 0.05}}, {"form": "D", "Ti": {"neighbours_A": {"Mo": [2.72, 2.72, 2.72, 2.76, 2.76, 2.76, 2.82, 3.09, 3.09, 3.09, 3.18, 3.18, 3.18]}, "next_atom_beyond_those_A": 4.36, "Voronoi_volume_A3": 17.5, "from_the_nearest_Mo_site_A": 0.09, "Bader_charge_e": 1.21}, "emptiest_Mo_site_before_it_was_emptied": {"neighbours_A": {"Mo": [2.73, 2.73, 2.73, 2.73, 2.73, 2.73, 2.73, 2.73, 3.15, 3.15, 3.15, 3.15, 3.15, 3.15]}, "next_atom_beyond_those_A": 4.46, "Voronoi_volume_A3": 15.6}, "nearest_atom_to_that_site_now_A": 2.64, "Ti_to_that_A": 2.64, "over_the_lowest_form_eV": {"r²SCAN": 0.14}}], "lowest_form_over_the_lowest_state_of_Ti_here_eV": {"r²SCAN": 3.07, "PBEsol": 2.99, "RPBE": 2.77}, "main_hops": [{"hop": 1, "between_forms": ["D", "D"], "atoms_that_move_A": [["Ti", 2.55]], "Ti_at_the_top": {"neighbours_A": {"Mo": [2.69, 2.69, 2.69, 2.69, 2.69, 2.69]}, "next_atom_beyond_those_A": 3.38, "Voronoi_volume_A3": 19.6, "Bader_charge_e": 1.18}, "top_over_its_two_ends_eV": {"r²SCAN": [1.12, 1.12]}, "top_over_the_lowest_form_eV": {"r²SCAN": 1.26}}, {"hop": 2, "between_forms": ["C", "D"], "atoms_that_move_A": [["Mo", 2.68]], "Mo_at_the_top": {"neighbours_A": {"Mo": [2.65, 2.65, 2.66, 2.69, 2.69, 2.7]}, "next_atom_beyond_those_A": 3.22, "Voronoi_volume_A3": 19.3, "Bader_charge_e": 0.09}, "top_over_its_two_ends_eV": {"r²SCAN": [1.44, 1.35]}, "top_over_the_lowest_form_eV": {"r²SCAN": 1.49}}], "lowest_route_in_any_direction": {"hops_in_a_repeat": 7, "repeat_A": 2.74, "highest_hop": 2, "migration_barrier_eV": {"r²SCAN": 1.49, "PBEsol": 1.4, "RPBE": 1.32}}}, {"defect": "Ti as an interstitial, or on a site beside an interstitial Mo atom", "not_calculated": "The learned potential put this defect's forms, and any routes that it found, over 1 eV above another's."}], "at_the_boundary": [{"defect": "Ti on a site", "searched": {"PET-MAD": {"starts": 25, "forms": 9}, "r²SCAN": {"forms": 7}}, "forms": [{"form": "A", "Ti": {"height_A": 1.78, "neighbours_A": {"Mo": [2.69, 2.7, 2.71, 2.79, 2.8, 2.81, 2.92, 3.0, 3.14, 3.23, 3.24, 3.24, 3.24]}, "next_atom_beyond_those_A": 3.73, "Voronoi_volume_A3": 17.5, "from_the_nearest_Mo_site_A": 0.14, "Bader_charge_e": 1.22}, "over_the_lowest_form_eV": {"r²SCAN": 0.0}}, {"form": "B", "Ti": {"height_A": 0.01, "neighbours_A": {"Mo": [2.76, 2.77, 2.85, 2.86, 2.86, 2.88, 2.96, 2.97, 3.1, 3.12, 3.19, 3.22, 3.3, 3.31]}, "next_atom_beyond_those_A": 4.45, "Voronoi_volume_A3": 18.3, "from_the_nearest_Mo_site_A": 0.0, "Bader_charge_e": 1.25}, "over_the_lowest_form_eV": {"r²SCAN": 0.07}}, {"form": "C", "Ti": {"height_A": 2.85, "neighbours_A": {"Mo": [2.74, 2.75, 2.75, 2.75, 2.75, 2.76, 2.76, 2.86, 3.03, 3.03, 3.04, 3.14, 3.15, 3.15]}, "next_atom_beyond_those_A": 4.45, "Voronoi_volume_A3": 15.8, "from_the_nearest_Mo_site_A": 0.0, "Bader_charge_e": 1.23}, "over_the_lowest_form_eV": {"r²SCAN": 0.09}}], "lowest_form_over_the_lowest_state_of_Ti_here_eV": {"r²SCAN": 0.0, "PBEsol": 0.0, "RPBE": 0.0}}, {"defect": "Ti in place of Mo, with one Mo vacancy", "searched": {"PET-MAD": {"starts": 261, "forms": 267, "paths": 911}, "r²SCAN": {"forms": 26, "paths": 12, "further_tops_looked_at": 44}}, "forms": [{"form": "A", "Ti": {"height_A": 1.17, "neighbours_A": {"Mo": [2.74, 2.75, 2.76, 2.76, 2.95, 3.05, 3.05, 3.07, 3.08, 3.15, 3.43]}, "next_atom_beyond_those_A": 3.44, "Voronoi_volume_A3": 19.1, "from_the_nearest_Mo_site_A": 0.74, "Bader_charge_e": 1.24}, "emptiest_Mo_site_before_it_was_emptied": {"height_A": 1.21, "neighbours_A": {"Mo": [2.44, 2.57, 2.66, 2.67, 2.67, 2.73, 2.87, 2.95, 3.05, 3.05, 3.05]}, "next_atom_beyond_those_A": 3.91, "Voronoi_volume_A3": 15.4}, "nearest_atom_to_that_site_now_A": 2.2, "Ti_to_that_A": 2.61, "host_atoms_well_off_their_sites": 3, "over_the_lowest_form_eV": {"r²SCAN": 0.0}}, {"form": "B", "Ti": {"height_A": 1.13, "neighbours_A": {"Mo": [2.74, 2.75, 2.75, 2.76, 2.85, 3.03, 3.05, 3.11, 3.15, 3.15, 3.36, 3.41, 3.41]}, "next_atom_beyond_those_A": 3.46, "Voronoi_volume_A3": 18.9, "from_the_nearest_Mo_site_A": 0.85, "Bader_charge_e": 1.24}, "emptiest_Mo_site_before_it_was_emptied": {"height_A": 1.21, "neighbours_A": {"Mo": [2.44, 2.57, 2.66, 2.67, 2.67, 2.73, 2.87, 2.95, 3.05, 3.05, 3.05]}, "next_atom_beyond_those_A": 3.91, "Voronoi_volume_A3": 15.4}, "nearest_atom_to_that_site_now_A": 2.17, "Ti_to_that_A": 2.38, "host_atoms_well_off_their_sites": 3, "over_the_lowest_form_eV": {"r²SCAN": 0.04}}, {"form": "C", "Ti": {"height_A": 1.54, "neighbours_A": {"Mo": [2.74, 2.75, 2.77, 2.78, 2.9, 3.05, 3.06, 3.09, 3.1, 3.16, 3.41, 3.43]}, "next_atom_beyond_those_A": 3.45, "Voronoi_volume_A3": 19.1, "from_the_nearest_Mo_site_A": 0.43, "Bader_charge_e": 1.25}, "emptiest_Mo_site_before_it_was_emptied": {"height_A": 1.21, "neighbours_A": {"Mo": [2.44, 2.57, 2.66, 2.67, 2.67, 2.73, 2.87, 2.95, 3.05, 3.05, 3.05]}, "next_atom_beyond_those_A": 3.91, "Voronoi_volume_A3": 15.4}, "nearest_atom_to_that_site_now_A": 1.97, "Ti_to_that_A": 2.37, "over_the_lowest_form_eV": {"r²SCAN": 0.17}}, {"form": "D", "Ti": {"height_A": 1.44, "neighbours_A": {"Mo": [2.42, 2.48, 2.69, 2.7, 2.71, 2.75, 2.89, 2.95, 2.99, 2.99, 3.04]}, "next_atom_beyond_those_A": 3.88, "Voronoi_volume_A3": 15.3, "from_the_nearest_Mo_site_A": 0.38, "Bader_charge_e": 1.01}, "emptiest_Mo_site_before_it_was_emptied": {"height_A": 1.21, "neighbours_A": {"Mo": [2.44, 2.57, 2.66, 2.67, 2.67, 2.73, 2.87, 2.95, 3.05, 3.05, 3.05]}, "next_atom_beyond_those_A": 3.91, "Voronoi_volume_A3": 15.4}, "nearest_atom_to_that_site_now_A": 2.15, "Ti_to_that_A": 4.3, "host_atoms_well_off_their_sites": 3, "over_the_lowest_form_eV": {"r²SCAN": 0.6}}, {"form": "E", "Ti": {"height_A": 1.18, "neighbours_A": {"Mo": [2.39, 2.57, 2.67, 2.67, 2.7, 2.72, 2.84, 3.0, 3.0, 3.02, 3.05]}, "next_atom_beyond_those_A": 3.79, "Voronoi_volume_A3": 15.3, "from_the_nearest_Mo_site_A": 0.06, "Bader_charge_e": 1.02}, "emptiest_Mo_site_before_it_was_emptied": {"height_A": 1.22, "neighbours_A": {"Mo": [2.44, 2.57, 2.66, 2.67, 2.67, 2.74, 2.83, 2.96, 3.05, 3.05, 3.05]}, "next_atom_beyond_those_A": 3.89, "Voronoi_volume_A3": 15.4}, "nearest_atom_to_that_site_now_A": 1.94, "Ti_to_that_A": 4.9, "over_the_lowest_form_eV": {"r²SCAN": 0.62}}, {"form": "F", "Ti": {"height_A": 1.23, "neighbours_A": {"Mo": [2.4, 2.5, 2.68, 2.68, 2.71, 2.74, 2.93, 2.93, 2.97, 3.02, 3.03]}, "next_atom_beyond_those_A": 3.91, "Voronoi_volume_A3": 15.2, "from_the_nearest_Mo_site_A": 0.06, "Bader_charge_e": 1.0}, "emptiest_Mo_site_before_it_was_emptied": {"height_A": 1.21, "neighbours_A": {"Mo": [2.44, 2.57, 2.66, 2.67, 2.67, 2.73, 2.87, 2.95, 3.05, 3.05, 3.05]}, "next_atom_beyond_those_A": 3.91, "Voronoi_volume_A3": 15.4}, "nearest_atom_to_that_site_now_A": 1.95, "Ti_to_that_A": 4.44, "over_the_lowest_form_eV": {"r²SCAN": 0.68}}, {"form": "G", "Ti": {"height_A": 1.3, "neighbours_A": {"Mo": [2.43, 2.48, 2.69, 2.72, 2.73, 2.81, 2.83, 2.93, 2.99, 3.02, 3.03]}, "next_atom_beyond_those_A": 3.86, "Voronoi_volume_A3": 15.4, "from_the_nearest_Mo_site_A": 0.14, "Bader_charge_e": 1.02}, "emptiest_Mo_site_before_it_was_emptied": {"height_A": 1.21, "neighbours_A": {"Mo": [2.44, 2.57, 2.66, 2.67, 2.67, 2.73, 2.87, 2.95, 3.05, 3.05, 3.05]}, "next_atom_beyond_those_A": 3.91, "Voronoi_volume_A3": 15.4}, "nearest_atom_to_that_site_now_A": 2.03, "Ti_to_that_A": 4.41, "host_atoms_well_off_their_sites": 1, "over_the_lowest_form_eV": {"r²SCAN": 0.74}}], "lowest_form_over_the_lowest_state_of_Ti_here_eV": {"r²SCAN": 0.81, "PBEsol": 0.83, "RPBE": 0.76}, "main_hops": [{"hop": 1, "between_forms": ["D", "A"], "atoms_that_move_A": [["Mo", 2.5], ["Ti", 2.35], ["Mo", 0.82]], "Ti_at_the_top": {"height_A": 1.39, "neighbours_A": {"Mo": [2.62, 2.7, 2.71, 2.73, 2.74, 2.78, 2.79, 2.91, 3.23, 3.3, 3.31, 3.38]}, "next_atom_beyond_those_A": 4.04, "Voronoi_volume_A3": 17.2, "Bader_charge_e": 1.16}, "top_over_its_two_ends_eV": {"r²SCAN": [0.52, 1.12]}, "top_over_the_lowest_form_eV": {"r²SCAN": 1.12}}, {"hop": 2, "between_forms": ["one that isn't listed", "D"], "atoms_that_move_A": [["Mo", 1.47], ["Mo", 1.18], ["Mo", 0.81]], "Mo_at_the_top": {"height_A": 1.39, "neighbours_A": {"Mo": [2.63, 2.67, 2.69, 2.71, 2.76, 2.78, 3.02, 3.2, 3.2, 3.29, 3.39], "Ti": [2.96]}, "next_atom_beyond_those_A": 3.96, "Voronoi_volume_A3": 17.7, "Bader_charge_e": -0.03}, "top_over_the_lowest_form_eV": {"r²SCAN": 1.16}}, {"hop": 3, "between_forms": ["one that isn't listed", "one that isn't listed"], "atoms_that_move_A": [["Mo", 2.53], ["Mo", 2.5]], "Mo_at_the_top": {"height_A": 1.36, "neighbours_A": {"Mo": [2.63, 2.65, 2.66, 2.67, 2.72, 2.78, 2.79, 3.03, 3.35, 3.36, 3.39, 3.4]}, "next_atom_beyond_those_A": 4.03, "Voronoi_volume_A3": 17.5, "Bader_charge_e": 0.03}, "top_over_the_lowest_form_eV": {"r²SCAN": 1.17}}, {"hop": 4, "between_forms": ["one that isn't listed", "D"], "atoms_that_move_A": [["Mo", 1.45], ["Mo", 1.07]], "Mo_at_the_top": {"height_A": 1.35, "neighbours_A": {"Mo": [2.61, 2.62, 2.71, 2.72, 2.75, 2.75, 2.87, 3.03, 3.27, 3.31, 3.34, 3.38]}, "next_atom_beyond_those_A": 4.02, "Voronoi_volume_A3": 17.5, "Bader_charge_e": 0.02}, "top_over_the_lowest_form_eV": {"r²SCAN": 1.18}}, {"hop": 5, "between_forms": ["one that isn't listed", "one that isn't listed"], "atoms_that_move_A": [["Mo", 2.53], ["Mo", 2.48]], "Mo_at_the_top": {"height_A": 1.37, "neighbours_A": {"Mo": [2.63, 2.65, 2.66, 2.67, 2.72, 2.78, 2.78, 3.02, 3.36, 3.36, 3.37, 3.42]}, "next_atom_beyond_those_A": 4.06, "Voronoi_volume_A3": 17.4, "Bader_charge_e": 0.03}, "top_over_the_lowest_form_eV": {"r²SCAN": 1.18}}, {"hop": 6, "between_forms": ["one that isn't listed", "G"], "atoms_that_move_A": [["Mo", 1.41], ["Mo", 1.01]], "Mo_at_the_top": {"height_A": 1.37, "neighbours_A": {"Mo": [2.59, 2.62, 2.72, 2.74, 2.75, 2.77, 2.9, 3.01, 3.27, 3.3, 3.32, 3.36]}, "next_atom_beyond_those_A": 4.06, "Voronoi_volume_A3": 17.5, "Bader_charge_e": 0.02}, "top_over_the_lowest_form_eV": {"r²SCAN": 1.19}}, {"hop": 7, "between_forms": ["one that isn't listed", "one that isn't listed"], "atoms_that_move_A": [["Mo", 2.34], ["Mo", 2.17], ["Mo", 0.97], ["Mo", 0.84]], "Mo_at_the_top": {"height_A": 1.36, "neighbours_A": {"Mo": [2.55, 2.65, 2.67, 2.67, 2.69, 2.71, 2.8, 2.95, 3.17]}, "next_atom_beyond_those_A": 3.31, "Voronoi_volume_A3": 16.5, "Bader_charge_e": -0.01}, "top_over_the_lowest_form_eV": {"r²SCAN": 1.24}}, {"hop": 8, "between_forms": ["G", "C"], "atoms_that_move_A": [["Mo", 2.52], ["Ti", 2.35], ["Mo", 0.85]], "Ti_at_the_top": {"height_A": 1.36, "neighbours_A": {"Mo": [2.63, 2.68, 2.68, 2.69, 2.72, 2.74, 2.78, 2.98, 3.13, 3.27, 3.29, 3.43]}, "next_atom_beyond_those_A": 4.0, "Voronoi_volume_A3": 16.9, "Bader_charge_e": 1.15}, "top_over_its_two_ends_eV": {"r²SCAN": [0.52, 1.09]}, "top_over_the_lowest_form_eV": {"r²SCAN": 1.26}}, {"hop": 9, "between_forms": ["F", "E"], "atoms_that_move_A": [["Mo", 1.44]], "Mo_at_the_top": {"height_A": 0.02, "neighbours_A": {"Mo": [2.57, 2.62, 2.68, 2.92, 2.99, 3.09, 3.09, 3.1, 3.15]}, "next_atom_beyond_those_A": 3.61, "Voronoi_volume_A3": 19.1, "Bader_charge_e": 0.05}, "top_over_its_two_ends_eV": {"r²SCAN": [0.61, 0.67]}, "top_over_the_lowest_form_eV": {"r²SCAN": 1.29}}], "lowest_route_along_[1-10]": {"hops_in_a_repeat": 13, "repeat_A": {"[1-10]": 4.46, "[11-2]": 0.0}, "highest_hop": 8, "migration_barrier_eV": {"r²SCAN": 1.26, "PBEsol": 1.08, "RPBE": 1.1}}, "lowest_route_along_[11-2]": {"hops_in_a_repeat": 19, "repeat_A": {"[1-10]": 2.23, "[11-2]": 3.86}, "highest_hop": 9, "migration_barrier_eV": {"r²SCAN": 1.29, "PBEsol": 1.13, "RPBE": 1.19}}}, {"defect": "Ti as an interstitial, or on a site beside an interstitial Mo atom", "searched": {"PET-MAD": {"starts": 208, "forms": 100, "paths": 847}, "r²SCAN": {"forms": 36, "paths": 5, "further_tops_looked_at": 18}}, "forms": [{"form": "A", "Ti": {"height_A": 2.71, "neighbours_A": {"Mo": [2.69, 2.78, 2.84, 2.88, 2.9, 2.91, 2.94, 2.97, 3.0, 3.15, 3.21, 3.24, 3.29, 3.45, 3.51]}, "next_atom_beyond_those_A": 4.29, "Voronoi_volume_A3": 18.2, "from_the_nearest_Mo_site_A": 0.23, "Bader_charge_e": 1.25}, "Mo_atom_farthest_off_a_site": {"height_A": 0.32, "neighbours_A": {"Mo": [2.3, 2.47, 2.63, 2.66, 2.7, 2.74, 2.86, 2.92, 2.96, 3.0, 3.03]}, "next_atom_beyond_those_A": 3.45, "Voronoi_volume_A3": 14.5, "from_the_nearest_Mo_site_A": 1.63}, "Ti_to_that_A": 3.45, "host_atoms_well_off_their_sites": 4, "over_the_lowest_form_eV": {"r²SCAN": 0.0}}, {"form": "B", "Ti": {"height_A": 2.72, "neighbours_A": {"Mo": [2.68, 2.76, 2.86, 2.86, 2.91, 2.94, 2.94, 2.96, 2.99, 3.16, 3.22, 3.22, 3.26]}, "next_atom_beyond_those_A": 3.44, "Voronoi_volume_A3": 18.2, "from_the_nearest_Mo_site_A": 0.16, "Bader_charge_e": 1.24}, "Mo_atom_farthest_off_a_site": {"height_A": 0.41, "neighbours_A": {"Mo": [2.32, 2.53, 2.68, 2.68, 2.68, 2.79, 2.81, 2.83, 3.02, 3.03, 3.04]}, "next_atom_beyond_those_A": 3.42, "Voronoi_volume_A3": 14.8, "from_the_nearest_Mo_site_A": 1.52}, "Ti_to_that_A": 3.57, "host_atoms_well_off_their_sites": 5, "over_the_lowest_form_eV": {"r²SCAN": 0.01}}, {"form": "C", "Ti": {"height_A": 2.7, "neighbours_A": {"Mo": [2.28, 2.29, 2.63, 2.63, 2.63, 2.84, 2.86, 2.87, 2.9, 2.93, 2.93]}, "next_atom_beyond_those_A": 3.83, "Voronoi_volume_A3": 13.7, "from_the_nearest_Mo_site_A": 0.79, "Bader_charge_e": 0.92}, "Mo_atom_farthest_off_a_site": {"height_A": 0.42, "neighbours_A": {"Ti": [2.28], "Mo": [2.51, 2.68, 2.68, 2.69, 2.76, 2.81, 2.84, 3.02, 3.03, 3.04]}, "next_atom_beyond_those_A": 3.41, "Voronoi_volume_A3": 14.6, "from_the_nearest_Mo_site_A": 1.52}, "Ti_to_that_A": 2.28, "host_atoms_well_off_their_sites": 4, "over_the_lowest_form_eV": {"r²SCAN": 0.04}}], "lowest_form_over_the_lowest_state_of_Ti_here_eV": {"r²SCAN": 0.96, "PBEsol": 1.01, "RPBE": 0.92}, "main_hops": [{"hop": 1, "between_forms": ["C", "one that isn't listed"], "atoms_that_move_A": [["Mo", 2.61], ["Ti", 2.53]], "Ti_at_the_top": {"height_A": 2.67, "neighbours_A": {"Mo": [2.5, 2.53, 2.54, 2.56, 2.57, 2.72, 2.8, 3.06]}, "next_atom_beyond_those_A": 3.2, "Voronoi_volume_A3": 16.0, "Bader_charge_e": 1.04}, "top_over_the_lowest_form_eV": {"r²SCAN": 1.53}}, {"hop": 2, "between_forms": ["C", "B"], "atoms_that_move_A": [["Mo", 2.57], ["Ti", 2.54]], "Ti_at_the_top": {"height_A": 2.73, "neighbours_A": {"Mo": [2.51, 2.51, 2.53, 2.56, 2.59, 2.72, 2.79, 3.11, 3.16, 3.22, 3.24]}, "next_atom_beyond_those_A": 3.82, "Voronoi_volume_A3": 15.9, "Bader_charge_e": 1.04}, "top_over_its_two_ends_eV": {"r²SCAN": [1.49, 1.52]}, "top_over_the_lowest_form_eV": {"r²SCAN": 1.53}}], "lowest_route_along_[1-10]": {"hops_in_a_repeat": 9, "repeat_A": {"[1-10]": 2.23, "[11-2]": 3.86}, "highest_hop": 2, "migration_barrier_eV": {"r²SCAN": 1.53, "PBEsol": 1.49, "RPBE": 1.45}}, "lowest_route_along_[11-2]": {"hops_in_a_repeat": 9, "repeat_A": {"[1-10]": 2.23, "[11-2]": 3.86}, "highest_hop": 2, "migration_barrier_eV": {"r²SCAN": 1.53, "PBEsol": 1.49, "RPBE": 1.45}}}], "result": {"in the perfect crystal": {"carried_in_r²SCAN_by": "Ti in place of Mo, with one Mo vacancy", "activation_energy_eV": {"r²SCAN": 4.56, "PBEsol": 4.38, "RPBE": 4.09}}, "along [1-10]": {"carried_in_r²SCAN_by": "Ti in place of Mo, with one Mo vacancy", "activation_energy_eV": {"r²SCAN": 2.07, "PBEsol": 1.91, "RPBE": 1.86}}, "along [11-2]": {"carried_in_r²SCAN_by": "Ti in place of Mo, with one Mo vacancy", "activation_energy_eV": {"r²SCAN": 2.1, "PBEsol": 1.96, "RPBE": 1.95}}, "segregation_energy_eV_negative_if_bound": {"r²SCAN": 0.13, "PBEsol": 0.18, "RPBE": 0.13}, "easiest_top_over_the_lowest_state_in_the_perfect_crystal_eV": {"r²SCAN": 2.2, "PBEsol": 2.09, "RPBE": 1.99}, "easiest_direction_less_the_perfect_crystal_eV": {"r²SCAN": -2.48, "PBEsol": -2.47, "RPBE": -2.23}, "agreement": "The methods agree on the sign. In r²SCAN, PBEsol and RPBE the activation energy is lower along the boundary. They span 0.25 eV, or 10% of the largest.", "with_the_segregation_energy_counted": {"about": "That difference plus the segregation energy is the change in the activation energy of the flux of Ti, while it's dilute and in equilibrium with the perfect crystal. A strongly bound one soon fills its sites, and then gains less.", "easiest_direction_less_the_perfect_crystal_eV": {"r²SCAN": -2.36, "PBEsol": -2.29, "RPBE": -2.1}, "agreement": "The methods agree on the sign. In r²SCAN, PBEsol and RPBE that flux has a lower activation energy along the boundary. They span 0.26 eV, or 11% of the largest."}, "log10_rates": {"about": "The common logarithm of (kT/h) exp(−E/kT), per second, with that activation energy as E. The prefactor is assumed, and entropies and correlation are left out, so it may be off by a few powers of ten.", "at_100_C": {"easiest direction": {"r²SCAN": -15.1, "PBEsol": -12.9, "RPBE": -12.2, "spread": 2.9}, "perfect crystal": {"r²SCAN": -48.7, "PBEsol": -46.3, "RPBE": -42.3, "spread": 6.4}}, "at_400_C": {"easiest direction": {"r²SCAN": -2.4, "PBEsol": -1.2, "RPBE": -0.8, "spread": 1.6}, "perfect crystal": {"r²SCAN": -21.0, "PBEsol": -19.6, "RPBE": -17.5, "spread": 3.5}}}}, "structures": {"of": "Ti in place of Mo, with one Mo vacancy, at the boundary, relaxed in r²SCAN", "cell_A": [[8.9117, 0.0, 0.0], [4.4559, 7.7178, 0.0], [0.0, 0.0, 27.8113]], "boundary_at_z_A": 13.91, "symbols": "Mo Mo Mo Mo Mo Mo Mo Mo Mo Mo Mo Mo Mo Mo Mo Mo Mo Mo Mo Mo Mo Mo Mo Mo Mo Mo Mo Mo Mo Mo Mo Mo Mo Mo Mo Mo Mo Mo Mo Mo Mo Mo Mo Mo Mo Mo Mo Mo Mo Mo Mo Mo Mo Mo Mo Mo Mo Mo Mo Mo Mo Mo Mo Mo Mo Mo Mo Mo Mo Mo Mo Mo Mo Mo Mo Mo Mo Mo Mo Mo Mo Mo Mo Mo Mo Mo Mo Mo Mo Mo Mo Mo Mo Mo Mo Mo Mo Mo Mo Mo Mo Mo Mo Mo Mo Mo Mo Mo Mo Mo Mo Mo Mo Mo Mo Mo Mo Mo Ti", "lowest_form_A": [[3.34, 1.93, 0.01], [1.06, 0.78, 1.22], [5.52, 3.34, 1.92], [5.62, 3.09, 25.91], [1.17, 0.51, 26.6], [5.57, 5.79, 0.01], [3.29, 4.64, 1.22], [7.74, 7.2, 1.92], [7.85, 6.95, 25.91], [3.4, 4.37, 26.6], [7.8, 1.93, 0.01], [5.51, 0.78, 1.22], [9.97, 3.34, 1.92], [10.08, 3.09, 25.91], [5.63, 0.51, 26.6], [10.03, 5.79, 0.01], [7.74, 4.64, 1.22], [12.2, 7.2, 1.92], [12.31, 6.95, 25.91], [7.85, 4.37, 26.6], [3.28, 2.07, 2.87], [1.06, 0.78, 3.8], [5.51, 3.35, 4.71], [3.29, 2.08, 5.62], [1.06, 0.78, 6.54], [5.51, 3.36, 7.51], [3.31, 2.1, 8.39], [1.06, 0.78, 9.23], [3.31, 1.94, 11.17], [1.16, 0.53, 13.05], [5.53, 3.31, 10.43], [3.4, 1.82, 13.97], [5.63, 3.05, 14.88], [1.17, 0.5, 15.79], [3.39, 1.78, 16.71], [5.63, 3.08, 17.62], [1.17, 0.5, 18.55], [3.4, 1.79, 19.45], [5.63, 3.07, 20.37], [1.17, 0.51, 21.28], [3.4, 1.79, 22.21], [5.63, 3.08, 23.12], [1.17, 0.51, 24.02], [3.4, 1.79, 24.95], [5.51, 5.92, 2.87], [3.29, 4.63, 3.8], [7.74, 7.21, 4.7], [5.51, 5.92, 5.62], [3.29, 4.64, 6.54], [7.74, 7.2, 7.42], [5.51, 5.89, 8.41], [3.32, 4.62, 9.38], [7.74, 7.25, 9.98], [5.56, 5.85, 11.17], [3.54, 4.28, 12.94], [5.63, 5.59, 13.97], [7.88, 6.94, 14.89], [3.41, 4.36, 15.8], [5.63, 5.65, 16.7], [7.85, 6.94, 17.63], [3.4, 4.36, 18.54], [5.63, 5.65, 19.45], [7.86, 6.94, 20.36], [3.4, 4.36, 21.28], [5.63, 5.65, 22.2], [7.85, 6.94, 23.12], [3.4, 4.37, 24.02], [5.63, 5.65, 24.96], [7.74, 2.07, 2.87], [5.52, 0.77, 3.8], [9.97, 3.35, 4.7], [7.73, 2.08, 5.62], [5.51, 0.79, 6.54], [9.97, 3.36, 7.43], [7.71, 2.1, 8.37], [5.51, 0.81, 9.3], [9.95, 3.33, 9.98], [7.8, 1.96, 11.16], [3.38, -0.81, 12.37], [10.09, 3.13, 12.38], [7.85, 1.82, 13.97], [10.08, 3.09, 14.9], [5.63, 0.51, 15.79], [7.87, 1.79, 16.71], [10.08, 3.08, 17.63], [5.63, 0.5, 18.53], [7.85, 1.79, 19.45], [10.08, 3.08, 20.36], [5.63, 0.5, 21.28], [7.86, 1.79, 22.21], [10.08, 3.08, 23.13], [5.62, 0.51, 24.02], [7.86, 1.79, 24.95], [9.97, 5.93, 2.87], [7.74, 4.64, 3.8], [12.2, 7.21, 4.7], [9.97, 5.93, 5.62], [7.73, 4.64, 6.54], [12.2, 7.2, 7.42], [9.97, 5.93, 8.37], [7.71, 4.63, 9.35], [12.18, 7.26, 9.99], [10.02, 5.81, 11.24], [7.71, 4.27, 12.9], [12.32, 6.9, 12.37], [10.08, 5.65, 14.0], [12.28, 6.94, 14.9], [7.85, 4.36, 15.8], [10.08, 5.64, 16.7], [12.31, 6.93, 17.63], [7.85, 4.36, 18.54], [10.08, 5.65, 19.45], [12.31, 6.94, 20.37], [7.86, 4.36, 21.28], [10.08, 5.65, 22.21], [12.31, 6.94, 23.12], [7.85, 4.37, 24.02], [10.08, 5.65, 24.96], [5.63, 0.74, 12.74]], "top_of_the_easiest_route_A": [[3.34, 1.93, 0.01], [1.06, 0.78, 1.22], [5.52, 3.34, 1.92], [5.62, 3.09, 25.91], [1.17, 0.51, 26.6], [5.57, 5.79, 0.01], [3.29, 4.64, 1.22], [7.74, 7.2, 1.92], [7.85, 6.95, 25.91], [3.4, 4.37, 26.6], [7.8, 1.93, 0.01], [5.51, 0.78, 1.22], [9.97, 3.34, 1.92], [10.08, 3.09, 25.91], [5.63, 0.51, 26.6], [10.03, 5.79, 0.01], [7.74, 4.64, 1.22], [12.2, 7.2, 1.92], [12.31, 6.95, 25.91], [7.85, 4.37, 26.6], [3.29, 2.06, 2.88], [1.07, 0.76, 3.81], [5.52, 3.34, 4.71], [3.3, 2.05, 5.63], [1.07, 0.75, 6.54], [5.52, 3.32, 7.47], [3.3, 2.04, 8.37], [1.08, 0.74, 9.29], [5.59, 3.26, 10.15], [3.35, 1.89, 11.08], [1.03, 0.74, 12.24], [3.36, 1.78, 13.97], [5.69, 3.1, 14.85], [1.14, 0.56, 15.81], [3.38, 1.88, 16.7], [5.59, 3.13, 17.58], [1.15, 0.55, 18.54], [3.39, 1.84, 19.43], [5.62, 3.11, 20.36], [1.16, 0.54, 21.28], [3.39, 1.82, 22.2], [5.62, 3.1, 23.11], [1.16, 0.53, 24.02], [3.4, 1.8, 24.95], [5.52, 5.92, 2.88], [3.3, 4.62, 3.81], [7.75, 7.19, 4.72], [5.52, 5.9, 5.63], [3.3, 4.61, 6.57], [7.76, 7.18, 7.45], [5.52, 5.88, 8.39], [3.31, 4.6, 9.43], [7.75, 7.16, 10.15], [5.57, 5.88, 11.13], [3.2, 6.17, 12.55], [7.78, 7.11, 12.67], [5.62, 5.79, 13.97], [7.8, 6.99, 15.08], [3.37, 4.43, 15.57], [5.57, 5.69, 16.7], [7.83, 6.99, 17.66], [3.38, 4.41, 18.52], [5.61, 5.68, 19.43], [7.84, 6.97, 20.37], [3.39, 4.39, 21.27], [5.61, 5.67, 22.2], [7.85, 6.96, 23.11], [3.39, 4.39, 24.02], [5.62, 5.66, 24.95], [7.75, 2.06, 2.87], [5.53, 0.76, 3.81], [9.98, 3.34, 4.72], [7.76, 2.04, 5.63], [5.53, 0.75, 6.55], [10.0, 3.32, 7.47], [7.77, 2.03, 8.37], [5.55, 0.74, 9.28], [9.97, 3.29, 10.15], [7.81, 2.04, 11.16], [5.71, 0.89, 12.4], [10.42, 3.52, 12.61], [7.84, 1.89, 13.86], [9.98, 3.08, 14.97], [5.61, 0.57, 15.76], [7.82, 1.85, 16.71], [10.07, 3.14, 17.62], [5.61, 0.55, 18.53], [7.83, 1.83, 19.43], [10.06, 3.11, 20.36], [5.62, 0.54, 21.28], [7.84, 1.81, 22.2], [10.08, 3.1, 23.11], [5.62, 0.53, 24.02], [7.85, 1.8, 24.94], [9.97, 5.92, 2.88], [7.75, 4.62, 3.8], [12.21, 7.19, 4.71], [9.98, 5.9, 5.63], [7.76, 4.61, 6.55], [12.22, 7.17, 7.47], [9.99, 5.88, 8.38], [7.76, 4.59, 9.28], [12.21, 7.21, 10.16], [9.9, 5.93, 11.08], [7.66, 4.45, 12.28], [12.29, 7.09, 14.91], [9.93, 5.83, 13.93], [7.82, 4.41, 15.8], [10.08, 5.7, 16.69], [12.29, 6.97, 17.6], [7.83, 4.41, 18.53], [10.07, 5.69, 19.44], [12.29, 6.97, 20.36], [7.84, 4.39, 21.28], [10.07, 5.67, 22.2], [12.3, 6.95, 23.11], [7.85, 4.39, 24.02], [10.08, 5.66, 24.95], [4.48, 3.76, 12.54]]}, "run_times": ["search for forms and paths on the learned potential PET-MAD, 29 runs (119 to 129 atoms): 3 to 3,904 s each on 8 vCPUs (AMD EPYC, Intel Xeon).", "search for forms and paths on the learned potential PET-MAD, 2 runs (119 to 121 atoms): 1,382 to 4,308 s each on 16 vCPUs (AMD EPYC).", "r²SCAN relaxations of forms, paths and saddles in the DFT code, 124 runs (119 to 128 atoms): 226 to 9,726 s each on 8 vCPUs (AMD EPYC, AMD EPYC 9755, Intel Xeon, Intel Xeon Platinum 8488C).", "r²SCAN single point, with a search for lower electronic states, in the DFT code, 25 runs (119 to 127 atoms): 36 to 53 s each on one H100.", "PBEsol stresses of the perfect crystal, for its lattice, in the DFT code (1 atoms): 5 s on 16 vCPUs (AMD EPYC).", "PBEsol single point, with a search for lower electronic states, in the DFT code, 11 runs (119 to 121 atoms): 20 to 26 s each on one H100.", "RPBE stresses of the perfect crystal, for its lattice, in the DFT code (1 atoms): 4 s on 16 vCPUs (AMD EPYC).", "RPBE single point, with a search for lower electronic states, in the DFT code, 11 runs (119 to 121 atoms): 21 to 30 s each on one H100.", "r²SCAN single point, with a search for lower electronic states, in the DFT code, 2 runs (120 to 128 atoms): 265 to 537 s each on 16 vCPUs (AMD EPYC).", "r²SCAN single point, with a search for lower electronic states, in the DFT code, 6 runs (127 to 128 atoms): 33 to 42 s each on one H200.", "PBEsol single point, with a search for lower electronic states, in the DFT code (128 atoms): 35 s on one H200.", "RPBE single point, with a search for lower electronic states, in the DFT code (128 atoms): 23 s on one H200.", "PBEsol single point, with a search for lower electronic states, in the DFT code, 4 runs (127 to 128 atoms): 105 to 200 s each on 16 vCPUs (AMD EPYC).", "RPBE single point, with a search for lower electronic states, in the DFT code, 4 runs (127 to 128 atoms): 136 to 144 s each on 16 vCPUs (AMD EPYC)."]}